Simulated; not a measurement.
{"formula": "CaSc2S4", "space_group": "Fd-3m", "property": "Bader charges", "method": {"name": "r²SCAN, with Bader's analysis of the density", "program": "our DFT code", "known_error": "In our tests on over 100 crystals, our DFT code's and VASP's mean charges of an element differed by 0.01 e in the median, and by about 0.3 e at most, in perchlorates, where our DFT code's match a calculation with all the electrons."}, "notes": ["A Bader charge is not an oxidation state: in a salt it's usually smaller, and in an alloy it also counts how the atoms share the space.", "Our own script averages the atoms' charges, and gives any maximum of the density on a bond between two like atoms of a non-metal or metalloid to those atoms.", "The remaining notes are on the crystal's structure and ground state.", "The gap in r²SCAN is typically 20 to 30% too narrow, by our tests."], "values": {"mean_charges_e": {"Ca": 1.53, "Sc": 1.91, "S": -1.34}, "mean_basin_volumes_Å3": {"Ca": 15.3, "Sc": 10.3, "S": 32.8}}, "structure": {"origin_choice": 2, "cell": {"a": 11.017}, "sites": [["Ca", "8a", 0.125, 0.125, 0.125], ["Sc", "16d", 0.5, 0.5, 0.5], ["S", "32e", 0.2643, 0.2643, 0.2643]], "relaxed_in": "r²SCAN", "starting_structure": "a guess, made by putting other elements into another crystal's structure, and relaxing or resizing it with learned potentials"}, "ground_state": {"method": "r²SCAN", "program": "our DFT code", "energy_above_hull_meV_per_atom": 75, "magnetic_order": "none"}, "notes_on_the_results": {"notes": ["The remaining notes are on the crystal's structure and ground state.", "The crystal lies 75 meV per atom above another structure of this formula, a measured one (COD 2106988) in space group Pnma."]}, "run_times": {"this_property": ["Our DFT code, r²SCAN single point with Bader charges (14 atoms, 5×5×5 k-mesh): 13 s on 4 vCPUs (Intel Xeon)."]}}